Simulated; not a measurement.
{"formula": "Cu2Cd3Br8", "space_group": "C2/m", "property": "refractive index and optical absorption", "method": {"name": "r²SCAN+rVV10 by independent particles, moved to HSE06's gap, without excitons, local fields, phonons or spin–orbit coupling", "program": "dft", "known_error": "In our tests on 54 crystals with direct gaps over 1.2 eV, it missed the refractive index measured below the gap by 3% on average, while Abbe numbers were about a quarter too high, and absorption near the edge was often only half the measured."}, "notes": ["Local fields would lower the index and the absorption most for light polarised perpendicular to its layers. In our tests on four layered semiconductors, that index less the one within the layers was 0.2 to 0.6 too high, so a large birefringence may be half the real one, and a small one many times too small or of the wrong sign.", "The onsets share the error of HSE06's gap. In our tests on 80 compounds of Cu or Ag, HSE06 missed the measured gap by 0.35 eV on average, and was usually too narrow.", "The remaining notes are on the crystal's structure and ground state.", "r²SCAN binds monovalent Cu in halides too weakly against divalent Cu and the metal, by 0.3 to 0.5 eV for each Cu atom in our tests against measurement. So it makes the real CuCl, CuBr and CuI unstable, and halides with less Cu too stable.", "r²SCAN+rVV10 puts Cu's and Ag's filled d levels too high, so such a compound's gap is typically 1 to 2 eV too narrow, and can close."], "structure": {"cell": {"a": 13.456, "b": 7.965, "c": 6.894, "beta": 110.08}, "sites": [["Cu", "4i", 0.3963, 0, 0.9308], ["Cd", "2a", 0, 0, 0], ["Cd", "4h", 0, 0.2525, 0.5], ["Br", "4i", 0.1248, 0, 0.75], ["Br", "4i", 0.3728, 0, 0.2568], ["Br", "8j", 0.1258, 0.2439, 0.2551]], "relaxed_in": "r²SCAN+rVV10", "starting_structure": "a calculated one from the Alexandria database"}, "values": {"refractive_index_at_long_wavelengths": 2.02, "electronic_permittivity": 4.07, "refractive_index_at_589_nm": 2.08, "refractive_index_at_589_nm_by_polarisation": {"perpendicular to the bc plane": 2.04, "along b": 2.1, "along c": 2.1}, "birefringence_at_long_wavelengths": 0.057, "birefringence_at_589_nm": 0.065, "abbe_number": 21, "onset_of_direct_absorption_at_1_per_μm_eV": 3.18, "onset_above_band_gap_eV": 0.28, "onset_of_direct_absorption_at_10_per_μm_eV": 4.39, "direct_absorption_at_589_nm_per_μm": 0, "efficiency_of_an_ideal_solar_cell_0.5_μm_thick_by_direct_absorption_percent": 2.7}, "ground_state": {"method": "r²SCAN+rVV10", "program": "dft", "energy_above_hull_meV_per_atom": 18, "magnetic_order": "none"}, "notes_on_the_results": {"notes": ["Every transition is moved up by 1.20 eV, which makes the least direct gap 2.95 eV, as in HSE06. The band gap in HSE06 is 2.90 eV, and without phonons nothing is absorbed between the two.", "The transition across r²SCAN+rVV10's least direct gap, at Γ, is forbidden or nearly so: its Kane energy 2|p|²/m is under 0.01 eV. The first transition at that point whose mean Kane energy is 1 eV or more lies 1.76 eV higher.", "Some polarisation reaches 1 per μm at 3.09 eV, and at 3.92 eV all of them do, a spread of 0.83 eV. The first polarisation lies along b and the last nearly perpendicular to the bc plane, 90° apart.", "Up to 10 eV, the mean ε₂, smoothed by 0.1 eV, has peaks of 2.6 at 5.1 eV, 5.3 at 7.1 eV and 6.4 at 8.5 eV.", "Sunlight (AM1.5G) offers 2.4 mA/cm² above the band gap of 2.90 eV, of which a film 500 nm thick on a mirror, with no reflection at its front, absorbs 1.1 by direct transitions. With only the radiative loss of a perfect absorber with that gap, a film's efficiency would be 2.7%."]}, "run_times": {"this_property": ["HSE06 single point with band energies (13 atoms, 30 k-points, bands at 4 k-points): 21 s on 16 vCPUs (AMD EPYC).", "r²SCAN+rVV10 single point with independent-particle optics (13 atoms, 60 k-points, 140 bands, k·p interpolation between the k-points): 56 s on 4 vCPUs (Intel Xeon).", "r²SCAN+rVV10 single point with independent-particle optics (13 atoms, 60 k-points, 1 k-point for the optics, 24 empty bands): 76 s on 4 vCPUs (Intel Xeon).", "Together these used 14 vCPU-minutes."]}}